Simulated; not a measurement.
{"formula": "CoCuZnGa", "space_group": "P4mm", "property": "magnetocrystalline anisotropy and orbital moments", "method": {"name": "r²SCAN with spin–orbit coupling, in the projected form, by second variation, summed by tetrahedra", "program": "dft", "known_error": "On 20 ferromagnetic metals in our tests, given their measured structures and orders, it had the measured easy direction for 16 and the anisotropy constant within a factor of two for 10, but another order can reverse its sign. r²SCAN has no unique form for spins that can tilt. On 60 random magnets with small cells, in the DFT code but with smearing, older PAW data and coarser k-meshes, the spin–orbit part in its multicollinear form, which we trust less, differed from the projected form's by a median of 21%, and had the other sign for 6. In the projected form, second variation came within 10% of self-consistent runs for 56 of the 58 of those that had both."}, "notes": ["In the calculated order, spins are opposed in half of the Co–Co pairs at 2.94 Å and in all at 4.16 Å. The real crystal's pattern can be another.", "The anisotropy is for 0 K, and includes the dipolar energy. We haven't tested the orbital moments against measurements.", "The remaining notes are on the crystal's structure and ground state.", "r²SCAN puts the magnetic metals Cr, Fe and Co too low in energy beside many of their compounds, so one that has been made can seem unstable, most of all where that element is among its competing phases.", "r²SCAN can give a metal moments that are too large, or that the real one lacks, and can choose the wrong order."], "caution": "The crystal's structure or ground state is in some doubt; see the notes after the results.", "values": {"anisotropy_constant_MJ_per_m3": 0.27, "anisotropy_energy_meV_per_magnetic_atom": 0.083, "easy_axis": "a", "hard_axis": "c", "direction_is_clear_of_the_k_point_error": true, "orbital_moments_μB": {"spins along a": {"Co": 0.064}, "spins along b": {"Co": 0.056}}}, "structure": {"cell": {"a": 2.945, "c": 5.673}, "sites": [["Co", "1a", 0, 0, 0], ["Cu", "1a", 0, 0, 0.4939], ["Zn", "1b", 0.5, 0.5, 0.7496], ["Ga", "1b", 0.5, 0.5, 0.2277]], "relaxed_in": "r²SCAN", "starting_structure": "a calculated one from the Alexandria database"}, "ground_state": {"method": "r²SCAN", "program": "dft", "energy_above_hull_meV_per_atom": 73, "magnetic_order": "antiferromagnetic"}, "notes_on_the_results": {"notes": ["Spin–orbit coupling is added to the collinear state by second variation. In r²SCAN the spin moments within atomic spheres are Co ±1.17 μB.", "The easiest direction is a. Spins along b cost 0.083 meV per magnetic atom more, and along c, the hardest, 0.117. The barrier between the first two is K = 0.270 MJ/m³, to within about 0.020 from the k-points and how they are summed. The order has less symmetry than the crystal, and this is for the domain whose spins are reversed by the shortest step along b and kept by that along a.", "In meV per magnetic atom, the energy along b less that along a is made of +0.067 from spin–orbit coupling in second variation with smearing, +0.003 from removing the smearing and +0.013 from the dipolar fields between the atoms (without a sample's shape). Half the change in each element's spin–orbit energy is Co +0.078, Cu −0.003, Zn −0.012, Ga +0.005. That splits what two elements cause together equally between them, and would add up to the first part if second order were exact.", "Orbital moments are means over a site's atoms, projected on orthogonalised (Löwdin) atomic orbitals, in second variation, and positive where parallel to the atom's spin.", "The dipolar part is summed over the spin density of the run without spin–orbit coupling. It leaves out each atom's field on itself, taking an atom to be all the points that lie nearest to it. With touching spheres as the atoms, it would be +0.012 meV per magnetic atom, in place of +0.013.", "In its projected form, r²SCAN sees the spin density only along the direction that is being tested, so a tilt of the spins away from that direction has no exchange field.", "The finest k-mesh has 3,456 points. The directions' energies are summed on it by tetrahedra, which have no smearing but converge more slowly with the k-mesh. The density, the spin and orbital moments and the elements' shares have a Gaussian smearing of 0.1 eV. The PAW data and the cutoff, of 561 eV, are the defaults of the DFT code.", "The remaining notes are on the crystal's structure and ground state.", "In its magnetic order, a distortion strains the crystal by up to 2.9%, which is averaged out in the structure that is given."]}, "run_times": {"this_property": ["r²SCAN single point (8 atoms, 432 k-points, spin-polarised): 20 s on 4 vCPUs (Intel Xeon).", "NumPy and SciPy, dipolar sum over the spin density: 2 s on 4 vCPUs (Intel Xeon).", "r²SCAN single point with force-theorem magnetic anisotropy, continued from the converged state (8 atoms, 432 k-points, 3,456-point k-mesh for the non-self-consistent bands, spin-polarised): 4.3 min on 4 vCPUs (Intel Xeon).", "Together these used 19 vCPU-minutes."]}}